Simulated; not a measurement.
{"formula": "K3Np2O5F2", "space_group": "I4/mmm", "property": "magnetic ground state among collinear orders", "method": {"name": "r²SCAN", "program": "dft", "known_error": "On compounds of Ce, Yb and the actinides in our tests, it told rightly whether a magnet has a net moment or is an antiferromagnet in 29 of 41, and gave moments to 30 of 43 that have no magnetic order."}, "notes": ["The moments are spins alone, and a site's is that within a sphere whose radius is about 0.4 of its atom's shortest bond.", "A label such as O2 counts that element's sites, in the structure's order.", "The values with spin–orbit coupling rest on a further run, with no atom moved and the spins started along c. All the others leave it out. A small change in an actinide's spin doesn't show that the coupling matters little.", "A partly filled 5f shell has several states in r²SCAN, and a calculation can end in one that is up to 0.1 eV per atom above the lowest, with another gap and another ranking of the magnetic orders.", "The moments on neptunium are the spins alone, without the orbital moment, which opposes the spin and is usually as large or larger. The real moments on neptunium, and their order, may be quite different, or they may vanish.", "r²SCAN puts the filled 5f levels of neptunium too high and the empty ones too low, so the real gap may be much wider than r²SCAN's, as it was by 1.5 to 2 eV in our tests of three dioxides.", "With spin–orbit coupling a gap in r²SCAN is usually too narrow, so it needn't be nearer the real one than the gap without."], "caution": "Some of these results are doubtful; see the notes after them.", "values": {"magnetic_order": "ferromagnetic", "kind_of_order_is_decided_in_this_method": false, "net_moment_μB_per_formula_unit": 5.0, "magnetisation_T": 0.28, "site_moments_μB": {"Np": [2.46, 1.85], "O2": -0.06}, "with_spin_orbit": {"sizes_of_spin_moments_μB": {"Np": {"from": 1.71, "to": 2.32}}, "net_spin_moment_μB_per_formula_unit": 4.71}, "without_it_on_the_same_k_points": {"sizes_of_spin_moments_μB": {"Np": {"from": 1.85, "to": 2.46}}, "net_spin_moment_μB_per_formula_unit": 5.0}, "list_of_orders_from_another_structure_or_filling": [{"order": "spins opposed in all of the Np–Np pairs at 4.28 Å, all at 4.30 Å and half at 7.64 Å", "energy_meV_per_magnetic_atom": -234}, {"order": "spins opposed in half of the Np–Np pairs at 4.28 Å, all at 4.30 Å and half at 7.64 Å", "energy_meV_per_magnetic_atom": -228}, {"order": "spins opposed in all of the Np–Np pairs at 4.28 Å, none at 4.30 Å and half at 7.64 Å", "energy_meV_per_magnetic_atom": -44}, {"order": "spins opposed in none of the Np–Np pairs at 4.28 Å, none at 4.30 Å and all at 7.64 Å", "energy_meV_per_magnetic_atom": -0.1}, {"order": "parallel spins", "energy_meV_per_magnetic_atom": 0}]}, "structure": {"cell": {"a": 4.297, "c": 22.662}, "sites": [["K", "2a", 0, 0, 0], ["K", "4e", 0, 0, 0.1872], ["Np", "4e", 0, 0, 0.4046], ["O", "2b", 0, 0, 0.5], ["O", "8g", 0, 0.5, 0.1004], ["F", "4e", 0, 0, 0.3015]], "relaxed_in": "r²SCAN", "starting_structure": "a calculated one from the Alexandria database"}, "ground_state": {"method": "r²SCAN", "program": "dft", "energy_above_hull_meV_per_atom": 67}, "notes_on_the_results": {"notes": ["By their coarse meshes of k-points, the list's energies can be several meV off.", "The magnetic order is undecided, since an order that lay near or below parallel spins in rougher runs has no final run on this structure. The values are for the lowest that has one. The pairs that O bridges at over 140° are Np–O–Np at 4.30 Å (174°) and 4.33 Å (180°).", "This is the lowest state found from 13 collinear starts. The list's distances and energies, per Np, are from rougher runs with fewer k-points, on the structure to which parallel spins first relaxed. With the two compared states relaxed and with the full k-points, the best other state lies 5.8 meV per Np higher. The gap depends on the magnetic order: on the k-points of the final runs in r²SCAN, an order with opposed spins at +5.8 meV per Np has a gap about 0.4 eV wider than the given order's. The list leaves out further states, from +4.0 up. In the list, the states at −228, −0.1 and 0 are metals.", "Parallel spins gain 354 meV per Np on leaving the crystal's symmetry, under which the electrons share a degenerate level's orbitals equally. That comes from filling some of those orbitals rather than others, together with the distortion, and mostly from the filling if the atoms hardly move.", "Spin–orbit coupling, which the search of orders leaves out, splits an f shell's levels by itself, so the real crystal may gain nothing by distorting.", "A distortion to a lower symmetry strains the crystal by up to 0.3% and shifts atoms by up to 0.06 Å, which is averaged out in the structure that is given. Before that averaging, half of Np has 5 O (1 at 2.14 and 4 at 2.21 Å) and half has 5 O (4 at 2.09 and 1 at 2.18 Å).", "Another order, which lay 44 meV per Np below parallel spins in the rougher runs, has no final run on this state's structure. So their lead may be smaller.", "The list is from before parallel spins gained 354 meV per Np, so its differences hold much of that gain, and aren't couplings of the spins."]}}